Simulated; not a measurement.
{"formula": "Cu2P2O7", "space_group": "C2/m", "property": "band gap", "method": {"name": "HSE06, without phonons or spin–orbit coupling", "program": "dft", "known_error": "In our tests on nine magnetic oxides of copper, HSE06's gap was always wider than the measured one, by 1.4 eV on average."}, "notes": ["Whether the gap is direct is judged in the zone of the magnetic cell, which is twice as large as the crystal's primitive cell and folds its bands.", "Excitations within a partly filled d shell can absorb light far below this gap.", "The remaining notes are on the crystal's structure and ground state.", "r²SCAN can choose the wrong magnetic order, or give one to a crystal that really has none."], "structure": {"cell": {"a": 6.947, "b": 8.122, "c": 4.576, "beta": 110.08}, "sites": [["Cu", "4g", 0, 0.3118, 0], ["P", "4i", 0.199, 0, 0.4085], ["O", "2c", 0, 0, 0.5], ["O", "4i", 0.3786, 0, 0.7224], ["O", "8j", 0.2018, 0.1551, 0.2275]], "relaxed_in": "r²SCAN", "starting_structure": "a calculated one from the Open Quantum Materials Database"}, "values": {"band_gap_eV": 4.25, "gap_type": "indirect", "least_direct_gap_eV": 4.34, "sizes_of_the_largest_moments_within_atomic_spheres_μB": {"Cu": 0.79}}, "ground_state": {"method": "r²SCAN", "program": "dft", "energy_above_hull_meV_per_atom": 0, "band_gap_eV": 1.59, "magnetic_order": "antiferromagnetic"}, "notes_on_the_results": {"notes": ["The remaining notes are on the crystal's structure and ground state.", "The crystal's relaxation began in space group P1 with 11 atoms in the primitive cell, and ended within 0.03 Å of the higher symmetry of space group C2/m."]}, "run_times": {"this_property": ["HSE06 single point with band energies (22 atoms, 36 k-points, bands at 7 k-points, spin-polarised): 43 s on 16 vCPUs (AMD EPYC)."]}}